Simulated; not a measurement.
{"formula": "MgIrP", "space_group": "Pnma", "property": "plasma frequency and Fermi velocity", "method": {"name": "r²SCAN", "program": "The DFT code and BoltzTraP2 26.3.1", "known_error": "In our tests on 28 metals, its plasma frequencies missed the measured ones by 13% in the median and were mostly too high, most of all in the magnets Fe and FeSn, at 1.7 and 2.6 times the measured."}, "notes": ["BoltzTraP2 interpolated the bands from 208 irreducible k-points. The sums over the Fermi surface are at 300 K, without spin–orbit coupling. The plasma frequency is Drude's, unscreened. All electrons are taken to have one mean free path λ, which isn't calculated. Correlations that make electrons heavier are left out."], "values": {"plasma_frequency_eV": 3.5, "rms_fermi_velocity_1e5_m_per_s": 5.25, "resistivity_times_mean_free_path_1e-16_ohm_m2": 22.1, "lowest_plasma_frequency_eV": 2.87, "highest_plasma_frequency_eV": 4.09, "resistivity_times_mean_free_path_along_best_axis_1e-16_ohm_m2": 16.4, "resistivity_times_mean_free_path_along_worst_axis_1e-16_ohm_m2": 30.0}, "structure": {"cell": {"a": 6.392, "b": 3.882, "c": 7.158}, "sites": [["Mg", "4c", 0.0188, 0.25, 0.1712], ["Ir", "4c", 0.1593, 0.25, 0.5644], ["P", "4c", 0.2915, 0.25, 0.8703]], "relaxed_in": "r²SCAN", "starting_structure": "a calculated one from the Open Quantum Materials Database"}, "ground_state": {"method": "r²SCAN", "program": "dft", "energy_above_hull_meV_per_atom": 22, "magnetic_order": "none"}, "notes_on_the_results": {"notes": ["The plasma frequency is 4.09 eV along b, 3.43 along c and 2.87 along a, with a root mean square of 3.50. On their own k-mesh, these sums have 0.25 states per eV and atom at the Fermi level.", "The resistivity times λ is 16.4 × 10⁻¹⁶ Ω m² along b, 24.1 along c and 30.0 along a, with a harmonic mean of 22.1."]}, "run_times": {"this_property": ["r²SCAN single point with band energies, 3 runs (12 atoms, 240 k-points): from 6 s (bands at 208 k-points) to 24 s (bands at 320 k-points) on 16 vCPUs, summing to 43 s.", "BoltzTraP2, band interpolation and Boltzmann transport, 2 runs (12 atoms, 7 bands): 3 s (90 irreducible k-points) and 4 s (208 irreducible k-points) on 4 vCPUs (AMD EPYC).", "Together these used 12 vCPU-minutes."]}}